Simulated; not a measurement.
{"formula": "YPtSb", "space_group": "F-43m", "property": "point defect", "of": {"defect": "N on Sb's site"}, "method": {"name": "HSE06 supercell at one k-point, with the atoms held where r²SCAN left them after a search in PBEsol, and corrected for its size", "program": "VASP 6.6.1, with our DFT code for the band gap and the permittivities, our DFT code for the step to the valence-band top, and pydefect 0.10.1 for the correction", "known_error": "This sort of defect wasn't checked systematically, but donors' levels deeper than 0.1 eV were 0.3 eV from measured ones on average, and anion vacancies' 0.5 eV. Any check of this hybrid's levels against measurement, here or in the notes, used r²SCAN's step from the supercell's highest filled level to the valence-band top. None was repeated with the hybrid's own step, which is used here. That step is calculated in our DFT code, and is taken to be the same in VASP."}, "notes": ["An electron that might trap itself beside it wasn't sought. Only the nearest neighbours are listed, so longer bonds may be left out.", "The remaining notes are on the crystal's structure and ground state.", "The ground state's two gaps alone don't show whether spin–orbit coupling has inverted the bands.", "With spin–orbit coupling a gap in r²SCAN is usually too narrow, unless the bands are inverted, so it needn't be nearer the real one than the gap without."], "caution": "Some of these results are doubtful; see the notes after them.", "values": {"host_band_gap_eV": 0.79, "stable_charges": [0, -1], "further_charges_may_be_stable": true, "transition_levels": [{"charges": "0/-1", "above_valence_band_eV": 0.13, "below_conduction_band_eV": 0.66}]}, "structure": {"cell": {"a": 6.585}, "sites": [["Y", "4a", 0, 0, 0], ["Pt", "4c", 0.25, 0.25, 0.25], ["Sb", "4b", 0.5, 0.5, 0.5]], "relaxed_in": "r²SCAN", "starting_structure": "a measured one from the Crystallography Open Database"}, "ground_state": {"method": "r²SCAN", "program": "our DFT code", "energy_above_hull_meV_per_atom": 0, "magnetic_order": "none"}, "notes_on_the_results": {"notes": ["Charges from +2 to −4 were calculated, in a supercell of 48 atoms whose images lie 11.4 Å apart. There, at one mean-value k-point, away from Γ, VASP relaxed 28 defect structures with PBEsol, and then, with r²SCAN, the best at each charge that the defect held. A relaxation stops, often at its first step in the second functional, once it is predicted to gain under 4 meV more in the first or 8 meV in the second, and that gain is counted. One that runs out of steps may have up to 50 meV left. The size correction (after Kumagai and Oba) uses a static permittivity of 19.3. Across a direct gap of only 0.46 eV that permittivity may be too large, and so the correction too small.", "VASP then ran HSE06 on five of the defect's structures and on the perfect cell, with the atoms held. Those are the states that were stable in r²SCAN or might become so, and the hybrid hasn't tested any other charge. The valence-band top is the perfect cell's highest level, moved by HSE06's own step from its k-point to the true top, and the gap of 0.8 eV is HSE06's by our DFT code. These values leave out spin–orbit coupling, which narrows the ground state's gap by 0.21 eV. The step from the perfect cell's highest filled level to the valence-band top is 0.64 eV, by two HSE06 runs in our DFT code on r²SCAN's structures: the perfect supercell at its one k-point, and the crystal's own cell on a k-mesh. Having only one k-point shifts that level, usually downwards through the exact exchange, and counting the step from it cancels that error.", "A charge of −2 isn't counted, since its last carriers may belong to the host, and stay near the defect only in so small a cell. But it may be a real state of the defect.", "As the Fermi level rises through the gap, the defect's charge seems to go from 0 to −1, then −2. (0/−1) lies 0.13 eV above the valence-band top and 0.66 eV below the conduction-band bottom. (−1/−2) isn't settled, and came out 0.52 eV above the valence-band top and 0.27 eV below the conduction-band bottom. No positive state was found to be stable in the gap.", "Counting from the valence-band top, the study from r²SCAN's energies, in the same gap, has (0/−1) at 0.18 eV.", "At a charge of 0, it has 3 Y at 2.28 Å and 1 Pt at 3.00 Å, where Sb had 4 Pt at 2.85 Å and 6 Y at 3.29 Å (of which 3 Y are now 4.11 to 4.15 Å away and 3 Pt are now 3.09 to 4.34 Å away), and lies 1.3 Å off the site. At a charge of −1, with one unpaired electron and 71% of the atoms' spin on one Pt, four Y and one N, it has 3 Y at 2.25 Å and 1 Pt at 3.02 Å, where Sb had 4 Pt at 2.85 Å and 6 Y at 3.29 Å (of which 3 Y are now 4.17 to 4.21 Å away and 3 Pt are now 3.11 to 4.38 Å away), and lies 1.4 Å off the site. At a charge of −2, it has 3 Y at 2.22 Å, where Sb had 4 Pt at 2.85 Å and 6 Y at 3.29 Å (of which 3 Y are now 4.24 to 4.28 Å away and 4 Pt are now 3.06 to 4.41 Å away), and lies 1.5 Å off the site.", "That near the conduction-band bottom, and at so high a charge, (−1/−2) may not lie in the gap at all, given the error of the correction for the cell's size.", "The remaining notes are on the crystal's structure and ground state.", "Without spin–orbit coupling, a narrow gap in r²SCAN of a compound of Sb, Te, Hg or Tl can be too wide as well as too narrow."]}, "run_times": {"this_property": ["Our DFT code, r²SCAN single point (3 atoms, 5×5×5 k-mesh): 6 s on 4 vCPUs (AMD EPYC).", "Our DFT code, HSE06 single point (3 atoms, 6×6×6 k-mesh): 9 s on 16 vCPUs (AMD EPYC).", "Our DFT code, r²SCAN single point with band energies (3 atoms, 7×7×7 k-mesh, bands at 4 k-points): 5 s on 4 vCPUs (AMD EPYC).", "Our DFT code, r²SCAN DFPT Γ-point phonons, permittivity and Born charges with their ground state (3 atoms, 8×8×8 k-mesh, further k-points of its own for the field's response): 38 s on 4 vCPUs (AMD EPYC).", "pydefect, finite-size charge corrections, 35 runs: 1 to 2 s each on 4 vCPUs, summing to 67 s.", "Our DFT code, HSE06 single point of the perfect supercell for the step to the valence-band top (48 atoms, 1 k-point): 50 s on 16 vCPUs (Intel Xeon).", "Our DFT code, HSE06 single point with band edges for the step to the valence-band top (3 atoms, 392 k-points): 39 s on 16 vCPUs (Intel Xeon).", "Its runs, timed or not, include those on the perfect crystal, and the semilocal search for the defect's structures."]}}